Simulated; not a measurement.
{"formula": "Cs2Ru(NO)Cl5·2H2O", "space_group": "P2_1/c", "property": "a calculation that gave no result", "of": {"calculation": "a search for hops corrected by DFT", "settings": {"ion": "Cl", "by": "vacancy", "directions": 1}}, "method": {"name": "a search for hops corrected by DFT, for the crystal as relaxed in r²SCAN", "program": "UPET 0.3.1, and the DFT code"}, "notes": ["The remaining notes are on the crystal's structure and ground state.", "The gap in r²SCAN is typically 20 to 30% too narrow, by our tests."], "structure": {"cell": {"a": 11.91, "b": 7.057, "c": 16.197, "beta": 103.85}, "sites": [["Cs", "4e", 0.047, 0.0374, 0.3404], ["Cs", "4e", 0.3402, 0.6523, 0.4168], ["Ru", "4e", 0.2931, 0.1587, 0.5971], ["O", "4e", 0.1415, 0.1935, 0.0436], ["O", "4e", 0.2304, 0.656, 0.7478], ["O", "4e", 0.4929, 0.5614, 0.1698], ["N", "4e", 0.4134, 0.0286, 0.6409], ["H", "4e", 0.0898, 0.1429, 0.078], ["H", "4e", 0.1271, 0.1158, 0.9911], ["H", "4e", 0.2195, 0.7734, 0.1951], ["H", "4e", 0.2561, 0.533, 0.733], ["Cl", "4e", 0.0516, 0.5318, 0.3816], ["Cl", "4e", 0.1794, 0.6214, 0.0594], ["Cl", "4e", 0.2335, 0.1801, 0.7269], ["Cl", "4e", 0.3313, 0.1617, 0.4593], ["Cl", "4e", 0.3888, 0.0439, 0.1253]], "relaxed_in": "r²SCAN", "starting_structure": "a measured one from the Crystallography Open Database"}, "ground_state": {"method": "r²SCAN", "program": "dft", "energy_above_hull_meV_per_atom": 15, "magnetic_order": "none"}, "notes_on_the_results": {"notes": ["No barrier is given for Cl by vacancies, since DFT didn't settle the saddle in 10 steps from the learned potential's structure. The search ran in the learned potential PET-MAD, in a supercell of 128 atoms that repeats every 13.8 Å, with the crystal's lattice held. The vacancy is made by removing Cl⁻, against a uniform background charge. As the potential relaxes it in this supercell, without DFT, the vacancy is lowest at Cl1 (2 atoms of H have moved up to 1.4 Å). It is 0.84 eV higher at Cl5, 0.91 eV higher at Cl2, 1.00 eV higher at Cl3 and 1.09 eV higher at Cl4. Energies are counted from the vacancy's lowest form, and the potential's values, in the same supercell, are in brackets. Those values and all of the potential's other figures below come from structures that the potential relaxed and DFT didn't. The vacancy's hops calculated in r²SCAN are one from Cl1 to Cl3, of 3.99 Å, with its saddle at 0.38 eV (1.20); one from Cl1 to Cl1, of 4.32 Å, at 0.83 eV (0.88); one from Cl1 to Cl2, of 3.81 Å, at 1.07 eV (1.01); one from Cl1 to Cl1, of 5.44 Å, at 1.13 eV (1.12); one from Cl2 to Cl3, of 3.39 Å, at 1.42 eV (1.24). DFT's steps broke off before they had settled the saddle at 0.38 eV, so that energy is only the last step's, and is no result. The potential's own energies, on structures that it relaxed and DFT didn't, give 1.12 eV in this supercell. Taken as they stand, DFT's give a path in the bc plane at 1.13 eV. That figure comes from a run that broke down, so it is no result. In the supercell the potential has 1.12 eV for the saddle that limits its own easiest path, and on the same structures, with no atom moved, a second potential, PET-OMat, has 1.23 eV."]}, "run_times": {"this_calculation": ["The learned potential PET-MAD, relaxations and nudged elastic bands for a vacancy's hops, then single points of the smaller cell in PET-OMat (127 atoms, at least 34 paths, minima and saddles relaxed again with 255 atoms): 5.3 h on 16 vCPUs (AMD EPYC).", "The learned potential PET-MAD, finite-difference Hessian to precondition DFT's steps, 6 runs (127 atoms): 1.9 to 2.5 min each on 4 vCPUs (Intel Xeon), summing to 13 min.", "r²SCAN single point, 32 runs (127 atoms, 1 k-point, charged cell): 11 to 45 s each on 16 vCPUs, summing to 12 min.", "Together these used 89 vCPU-hours."]}}